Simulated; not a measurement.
{"formula": "Ba2BiO4", "space_group": "P1", "property": "electric field gradients and quadrupole couplings", "method": {"name": "r²SCAN", "program": "dft", "known_error": "In our tests on 74 crystals, 83 quadrupole couplings of various elements lay typically 10% from the measured ones, and within 25% four times in five, though small ones can be far off."}, "notes": ["The gradients are for atoms at rest. Vzz is the tensor's principal value of largest size. A coupling is the size of eQVzz/h, for the isotope's tabulated quadrupole moment Q (Stone, IAEA, INDC(NDS)-0833, 2021, and for Bi arXiv:2503.19488). A site's number counts its element's sites in the structure's order. The gradients are calculated with harder PAW data than usual, which can change the gradients at elements other than Bi by about a tenth.", "Spin–orbit coupling is left out, which can move the gradients at and beside Bi. In our tests it moved some heavy elements' by next to nothing, and Bi's in Bi₂Se₃ by over half.", "The remaining notes are on the crystal's structure and ground state.", "The ground state's two gaps alone don't show whether spin–orbit coupling has inverted the bands."], "caution": "Some of these results are doubtful; see the notes after them.", "structure": {"cell": {"a": 6.223, "b": 6.202, "c": 14.113, "alpha": 102.58, "beta": 102.72, "gamma": 90.15}, "sites": [["Ba", "1a", 0, 0, 0], ["Ba", "1a", 0.0765, 0.5949, 0.2049], ["Ba", "1a", 0.2571, 0.7192, 0.4988], ["Ba", "1a", 0.3608, 0.33, 0.7046], ["Ba", "1a", 0.4715, 0.4784, 0.9981], ["Ba", "1a", 0.6008, 0.0655, 0.2035], ["Ba", "1a", 0.7262, 0.2461, 0.4979], ["Ba", "1a", 0.8286, 0.8477, 0.7054], ["Bi", "1a", 0.1631, 0.1576, 0.3516], ["Bi", "1a", 0.413, 0.9102, 0.8515], ["Bi", "1a", 0.6667, 0.6575, 0.3515], ["Bi", "1a", 0.916, 0.408, 0.8518], ["O", "1a", 0.0535, 0.4441, 0.023], ["O", "1a", 0.0491, 0.0437, 0.1922], ["O", "1a", 0.1678, 0.1463, 0.8376], ["O", "1a", 0.1688, 0.6629, 0.84], ["O", "1a", 0.2688, 0.275, 0.5112], ["O", "1a", 0.3658, 0.8406, 0.6916], ["O", "1a", 0.3941, 0.3863, 0.3307], ["O", "1a", 0.4061, 0.9184, 0.3534], ["O", "1a", 0.4531, -0.003, 0.0111], ["O", "1a", 0.63, 0.6256, 0.1806], ["O", "1a", 0.6601, 0.1586, 0.8648], ["O", "1a", 0.6593, 0.6765, 0.8617], ["O", "1a", 0.7124, 0.6956, 0.5205], ["O", "1a", 0.7844, 0.2838, 0.683], ["O", "1a", 0.9218, 0.398, 0.3492], ["O", "1a", 0.9362, 0.9281, 0.3752]], "relaxed_in": "r²SCAN", "starting_structure": "a guess, made by putting other elements into another crystal's structure, and relaxing or resizing it with learned potentials"}, "values": {"sites": {"Ba1": {"Vzz_1e21_V_per_m2": -5.71, "asymmetry": 0.48, "isotope": "137Ba", "quadrupole_coupling_size_MHz": 32.6, "highest_NQR_line_MHz": 16.9}, "Ba2": {"Vzz_1e21_V_per_m2": -7.63, "asymmetry": 0.92, "isotope": "137Ba", "quadrupole_coupling_size_MHz": 43.5, "highest_NQR_line_MHz": 24.6}, "Ba3": {"Vzz_1e21_V_per_m2": -9.4, "asymmetry": 0.1, "isotope": "137Ba", "quadrupole_coupling_size_MHz": 53.6, "highest_NQR_line_MHz": 26.9}, "Ba4": {"Vzz_1e21_V_per_m2": -9.39, "asymmetry": 0.3, "isotope": "137Ba", "quadrupole_coupling_size_MHz": 53.6, "highest_NQR_line_MHz": 27.2}, "Ba5": {"Vzz_1e21_V_per_m2": -9.82, "asymmetry": 0.75, "isotope": "137Ba", "quadrupole_coupling_size_MHz": 56.1, "highest_NQR_line_MHz": 30.5}, "Ba6": {"Vzz_1e21_V_per_m2": -8.64, "asymmetry": 0.21, "isotope": "137Ba", "quadrupole_coupling_size_MHz": 49.3, "highest_NQR_line_MHz": 24.8}, "Ba7": {"Vzz_1e21_V_per_m2": -11.4, "asymmetry": 0.5, "isotope": "137Ba", "quadrupole_coupling_size_MHz": 65.1, "highest_NQR_line_MHz": 33.9}, "Ba8": {"Vzz_1e21_V_per_m2": -11.8, "asymmetry": 0.32, "isotope": "137Ba", "quadrupole_coupling_size_MHz": 67.1, "highest_NQR_line_MHz": 34.1}, "Bi1": {"Vzz_1e21_V_per_m2": -5.17, "asymmetry": 0.06, "Vzz_axis": "towards a neighbouring O", "isotope": "209Bi", "quadrupole_coupling_size_MHz": 52.8, "highest_NQR_line_MHz": 8.79}, "Bi2": {"Vzz_1e21_V_per_m2": -5.1, "asymmetry": 0.06, "Vzz_axis": "towards a neighbouring O", "isotope": "209Bi", "quadrupole_coupling_size_MHz": 52.1, "highest_NQR_line_MHz": 8.68}, "Bi3": {"Vzz_1e21_V_per_m2": -28.6, "asymmetry": 0.06, "Vzz_axis": "towards a neighbouring O", "isotope": "209Bi", "quadrupole_coupling_size_MHz": 292, "highest_NQR_line_MHz": 48.7}, "Bi4": {"Vzz_1e21_V_per_m2": -26.9, "asymmetry": 0.11, "Vzz_axis": "towards a neighbouring O", "isotope": "209Bi", "quadrupole_coupling_size_MHz": 274, "highest_NQR_line_MHz": 45.7}, "O1": {"Vzz_1e21_V_per_m2": 2.16, "asymmetry": 0.39, "isotope": "17O", "quadrupole_coupling_size_MHz": 1.34, "highest_NQR_line_MHz": 0.39}, "O2": {"Vzz_1e21_V_per_m2": 8.48, "asymmetry": 0.07, "isotope": "17O", "quadrupole_coupling_size_MHz": 5.25, "highest_NQR_line_MHz": 1.57}, "O3": {"Vzz_1e21_V_per_m2": 10.6, "asymmetry": 0.18, "isotope": "17O", "quadrupole_coupling_size_MHz": 6.54, "highest_NQR_line_MHz": 1.95}, "O4": {"Vzz_1e21_V_per_m2": 10.5, "asymmetry": 0.05, "isotope": "17O", "quadrupole_coupling_size_MHz": 6.48, "highest_NQR_line_MHz": 1.94}, "O5": {"Vzz_1e21_V_per_m2": 8.22, "asymmetry": 0.03, "isotope": "17O", "quadrupole_coupling_size_MHz": 5.09, "highest_NQR_line_MHz": 1.53}, "O6": {"Vzz_1e21_V_per_m2": 8.05, "asymmetry": 0.09, "isotope": "17O", "quadrupole_coupling_size_MHz": 4.98, "highest_NQR_line_MHz": 1.49}, "O7": {"Vzz_1e21_V_per_m2": 10.6, "asymmetry": 0.07, "isotope": "17O", "quadrupole_coupling_size_MHz": 6.55, "highest_NQR_line_MHz": 1.96}, "O8": {"Vzz_1e21_V_per_m2": 10.5, "asymmetry": 0.06, "isotope": "17O", "quadrupole_coupling_size_MHz": 6.51, "highest_NQR_line_MHz": 1.95}, "O9": {"Vzz_1e21_V_per_m2": 8.32, "asymmetry": 0.06, "isotope": "17O", "quadrupole_coupling_size_MHz": 5.15, "highest_NQR_line_MHz": 1.54}, "O10": {"Vzz_1e21_V_per_m2": 1.95, "asymmetry": 0.37, "isotope": "17O", "quadrupole_coupling_size_MHz": 1.21, "highest_NQR_line_MHz": 0.352}, "O11": {"Vzz_1e21_V_per_m2": 10.4, "asymmetry": 0.13, "isotope": "17O", "quadrupole_coupling_size_MHz": 6.45, "highest_NQR_line_MHz": 1.93}, "O12": {"Vzz_1e21_V_per_m2": 10.4, "asymmetry": 0.03, "isotope": "17O", "quadrupole_coupling_size_MHz": 6.46, "highest_NQR_line_MHz": 1.94}, "O13": {"Vzz_1e21_V_per_m2": 1.76, "asymmetry": 0.51, "isotope": "17O", "quadrupole_coupling_size_MHz": 1.09, "highest_NQR_line_MHz": 0.313}, "O14": {"Vzz_1e21_V_per_m2": 2.01, "asymmetry": 0.11, "isotope": "17O", "quadrupole_coupling_size_MHz": 1.24, "highest_NQR_line_MHz": 0.372}, "O15": {"Vzz_1e21_V_per_m2": 10.6, "asymmetry": 0.12, "isotope": "17O", "quadrupole_coupling_size_MHz": 6.57, "highest_NQR_line_MHz": 1.97}, "O16": {"Vzz_1e21_V_per_m2": 10.6, "asymmetry": 0.09, "isotope": "17O", "quadrupole_coupling_size_MHz": 6.58, "highest_NQR_line_MHz": 1.97}}}, "ground_state": {"method": "r²SCAN", "program": "dft", "energy_above_hull_meV_per_atom": 0, "magnetic_order": "none"}, "notes_on_the_results": {"notes": ["By Löwdin's projections, Bi1's p orbital along the axis of Vzz holds 0.59 electrons, and the two across it 0.57 each on average; Bi3's p orbital along the axis of Vzz holds 0.59 electrons, and the two across it 0.52 each on average; Bi4's p orbital along the axis of Vzz holds 0.59 electrons, and the two across it 0.52 each on average. These counts move charge from anions to cations, so they compare only between sites with like neighbours, and to about 0.03 electron. In our tests an imbalance of under 0.2 electron followed the gradient poorly.", "Where the asymmetry is near 1, Vzz's sign and axis say little.", "The remaining notes are on the crystal's structure and ground state.", "In r²SCAN, a gap as narrow as this crystal's is often half the real one, or less."]}, "run_times": {"this_property": ["r²SCAN single point with electric field gradients (28 atoms, 90 k-points, 800 eV cutoff): 99 s on 16 vCPUs (AMD EPYC).", "r²SCAN single point (28 atoms, 90 k-points): 35 s on 16 vCPUs (AMD EPYC).", "Together these used 36 vCPU-minutes."]}}